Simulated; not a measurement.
{"formula": "RaPb2Br6", "space_group": "P-31m", "property": "spin–orbit splittings at the band edges", "method": {"name": "r²SCAN with spin–orbit coupling", "program": "dft", "known_error": "In our tests on 11 semiconductors with no atom heavier than tellurium, r²SCAN's split-off energies were typically 5% under the measured ones (in Carrier and Wei, arXiv:cond-mat/0403409), while its gaps are usually too narrow, and its spin splittings have had only one test against measurement (Sakano et al., arXiv:1205.3005)."}, "notes": ["The bands, and so the gap, were made self-consistent with spin–orbit coupling, with no atom moved.", "The crystal has an inversion, which with time reversal keeps every level twofold, so no band's spins are split.", "The ground state's gap with the coupling is from another run, whose band edges were sought in another way.", "The remaining notes are on the crystal's structure and ground state.", "Nearly all the compounds of Ra from which the hull is built are copies of like elements' compounds, so a missing competing phase is likelier than usual.", "Without spin–orbit coupling, the gap in r²SCAN+rVV10 of a halide of Tl or Pb is typically about 10% too narrow.", "With spin–orbit coupling a gap in r²SCAN+rVV10 is usually too narrow, so it needn't be nearer the real one than the gap without."], "structure": {"cell": {"a": 7.696, "c": 7.024}, "sites": [["Ra", "1a", 0, 0, 0], ["Pb", "2d", "1/3", "2/3", 0.5], ["Br", "6k", 0.3619, 0, 0.2515]], "relaxed_in": "r²SCAN+rVV10", "starting_structure": "a guess, made by putting other elements into another crystal's structure, with its cell estimated from like compounds, by learned potentials and a fit to DFT's volumes"}, "values": {"r²SCAN_gap_without_the_coupling_eV": 3.67, "r²SCAN_gap_with_the_coupling_eV": 2.99, "valence_top_at": "A", "conduction_bottom_at": "A", "valence_spin_splitting_meV": 0, "valence_spin_splitting_coefficient_α_eV_Å": 0, "conduction_spin_splitting_meV": 0, "conduction_spin_splitting_coefficient_α_eV_Å": 0}, "ground_state": {"method": "r²SCAN+rVV10", "program": "dft", "energy_above_hull_meV_per_atom": 79, "magnetic_order": "none"}, "notes_on_the_results": {"notes": ["Without the coupling, the conduction edge at A has three levels within 724 meV. With it, the second pair of levels there lies 924 meV higher than the first, and the third 1.32 eV higher. The closest fit to one threefold level has a split-off energy of 920 meV. That doesn't count as a value, since levels so far apart may be unrelated, and fit by chance.", "Without the coupling, the valence edge isn't a threefold level that lies clear of the other bands, so it gets no split-off energy."]}, "run_times": {"this_property": ["r²SCAN single point, 2 runs (9 atoms): 13 s (36 k-points) and 28 s (150 k-points) on 4 vCPUs (Intel Xeon).", "r²SCAN single point with band energies, 2 runs (9 atoms, 36 k-points): 13 s (bands at 3 k-points) and 30 s (bands at 38 k-points) on 4 vCPUs (Intel Xeon).", "r²SCAN+SOC single point with band energies (9 atoms, 36 k-points, with a search for the band edges over many further k-points): 97 s on 16 vCPUs (Intel Xeon).", "Together these used 31 vCPU-minutes."]}}